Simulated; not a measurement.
{"material": "amorphous La₀.₆Al₀.₄O₁.₅ on GaAs", "family": "amorphous insulators on silicon, germanium and other cubic channels", "design": {"channel": "GaAs", "host": "La", "guest": "Al", "share": 0.4, "nitrogen": 0}, "what": "one periodic stack of amorphous La₀.₆Al₀.₄O₁.₅ and GaAs(001), with two interfaces", "formula": "Al20Ga48La30As40O87", "method": "A stack is periodic, with two abrupt interfaces on GaAs(001), and has no native oxide, interlayer, hydrogen or fixed charge. Both of the channel's faces end in Ga. The insulator has just enough extra anions to take the electrons of the faces' cut bonds. The insulator was melted and quenched between the faces by the learned potential PET-MAD, with every mass set to 25 u, under restraints that keep the channel whole, its back bonds free of anions, the anions apart and the film unpolarised. Then r²SCAN relaxed it for up to about eight steps at one k-point, with the channel's inner planes held, and lined up the two sides by the potentials at their atoms. The insulator's edges are medians over 6 cells of the glass alone, which PET-MAD quenched and r²SCAN relaxed. They are from PBE0 with 1/ε∞ of exact exchange, in one snapshot of PET-MAD's zero-point and 300 K vibrations. The channel's edges are HSE06's at r²SCAN's lattice, with the valence edge raised as spin–orbit coupling raises r²SCAN's. The code is our DFT code, but for the channel's lattice and spin–orbit shift and the glass's ε∞, which are VASP's.", "check_against_measurements": {"summary": "This method failed its check, against internal photoemission from one group on 12 channels and photoemission from seven groups on silicon. Between channels, a change in the insulator's conduction edge over the channel's valence edge was 0.68 eV off (root mean square), where 0.5 was allowed and predicting no change gives 0.70. A change of insulator was 0.69 eV off for electrons, against 0.64, and 0.87 for holes, against 0.92. Without silica, both were about twice as far off as predicting no change. Against internal photoemission, the conduction edges of insulators other than silica lay 0.5 eV too low on silicon, on average, and 0.5 eV too high on germanium. Barriers for holes were 0.7 eV too high on average, and Al₂O₃'s and HfO₂'s on silicon 0.9 to 2.3 eV too high. Nine of the alloy channels weren't compared, SiGe among them. The channel's gap, which the barrier for electrons subtracts, is unchecked, as are the density, the permittivity and the bonds.", "properties": {}}, "caveats": ["The potential feels no long-range field, and it sets where the ions near the interface end up, and so the interface's dipole. Melting eight pairs again in r²SCAN moved their mean barriers by up to 0.7 eV, and the standard errors leave that out.", "A stack has a gap if r²SCAN gives it over 0.3 eV at its one k-point. The others are averaged in, and the mean is unsound if they are the majority.", "By our own rule, a cell is partly crystallised if its cations' strongest Bragg peak is over half a perfect crystal's. Glassy ones have 0.15 to 0.4 of it, and some lie between.", "The hybrid's gaps of these glasses can miss those of real films by about 2 eV either way. Silica's is 9.9 eV against a measured 8.9 (Afanas'ev and Stesmans, 2000)."], "against_photoemission": "This very pair wasn't compared. In the check's AlLaO₃ on GaAs, the insulator's conduction edge over the channel's valence edge is 0.48 eV above one group's measured value, and the barrier for holes is 0.13 eV below what follows from that group's gap of the insulator. This design may miss by another amount.", "this_stack": {"electron_barrier_ev": 1.755, "hole_barrier_ev": 2.981, "r2scan_gap_at_one_k_point_ev": 1.788}, "mean_of_all_stacks": {"electron_barrier_ev": 2.016, "hole_barrier_ev": 2.72, "percent_with_a_gap": 100.0}, "partly_crystallised": false, "strongest_bragg_peak_of_the_cations": 0.176, "mean_atom_of_the_channel_faces": {"bonds_to_insulator_anions": 2.0, "bonds_to_insulator_cations": 0.125, "bonds_along_the_face": 0.0, "share_with_under_four_bonds": 0.062}, "largest_force_left_ev_angstrom": 0.122, "quench_ps": 13.8, "structure_from_learned_potential": {"lattice_angstrom": [[11.336, 0.0, 0.0], [0.0, 11.336, 0.0], [0.0, 0.0, 32.386]], "sites_fractional": [["Ga", 0.9743, 0.9653, 0.4222], ["Ga", 0.2789, 0.2728, 0.4447], ["Ga", 0.037, 0.5125, 0.4262], ["Ga", 0.2573, 0.7211, 0.4519], ["Ga", 0.5393, 0.0233, 0.4349], ["Ga", 0.764, 0.2202, 0.4478], ["Ga", 0.505, 0.4856, 0.4301], ["Ga", 0.7789, 0.7602, 0.4383], ["As", 0.1469, 0.3665, 0.3918], ["As", 0.3831, 0.1308, 0.3987], ["As", 0.1444, 0.8627, 0.399], ["As", 0.3833, 0.6325, 0.3962], ["As", 0.6458, 0.3607, 0.3964], ["As", 0.8845, 0.1341, 0.3925], ["As", 0.6363, 0.8723, 0.3927], ["As", 0.8839, 0.6264, 0.3928], ["Ga", 0.0078, 0.2555, 0.3486], ["Ga", 0.2553, 0.0026, 0.353], ["Ga", 0.007, 0.7541, 0.3499], ["Ga", 0.2592, 0.5068, 0.3499], ["Ga", 0.5055, 0.2518, 0.3513], ["Ga", 0.752, 0.0029, 0.3495], ["Ga", 0.505, 0.7564, 0.3502], ["Ga", 0.752, 0.4989, 0.3509], ["As", 0.125, 0.125, 0.3063], ["As", 0.375, 0.375, 0.3063], ["As", 0.125, 0.625, 0.3063], ["As", 0.375, 0.875, 0.3063], ["As", 0.625, 0.125, 0.3063], ["As", 0.875, 0.375, 0.3063], ["As", 0.625, 0.625, 0.3063], ["As", 0.875, 0.875, 0.3063], ["Ga", 0.0, 0.0, 0.2625], ["Ga", 0.25, 0.25, 0.2625], ["Ga", 0.0, 0.5, 0.2625], ["Ga", 0.25, 0.75, 0.2625], ["Ga", 0.5, 0.0, 0.2625], ["Ga", 0.75, 0.25, 0.2625], ["Ga", 0.5, 0.5, 0.2625], ["Ga", 0.75, 0.75, 0.2625], ["As", 0.125, 0.375, 0.2188], ["As", 0.375, 0.125, 0.2188], ["As", 0.125, 0.875, 0.2188], ["As", 0.375, 0.625, 0.2188], ["As", 0.625, 0.375, 0.2188], ["As", 0.875, 0.125, 0.2188], ["As", 0.625, 0.875, 0.2188], ["As", 0.875, 0.625, 0.2188], ["Ga", 0.0, 0.25, 0.175], ["Ga", 0.25, 0.0, 0.175], ["Ga", 0.0, 0.75, 0.175], ["Ga", 0.25, 0.5, 0.175], ["Ga", 0.5, 0.25, 0.175], ["Ga", 0.75, 0.0, 0.175], ["Ga", 0.5, 0.75, 0.175], ["Ga", 0.75, 0.5, 0.175], ["As", 0.125, 0.125, 0.1313], ["As", 0.375, 0.375, 0.1313], ["As", 0.125, 0.625, 0.1313], ["As", 0.375, 0.875, 0.1313], ["As", 0.625, 0.125, 0.1313], ["As", 0.875, 0.375, 0.1313], ["As", 0.625, 0.625, 0.1313], ["As", 0.875, 0.875, 0.1313], ["Ga", 0.997, 0.0038, 0.087], ["Ga", 0.2427, 0.2578, 0.0868], ["Ga", 0.9985, 0.5027, 0.0862], ["Ga", 0.2525, 0.7497, 0.0878], ["Ga", 0.4986, 0.0012, 0.0885], ["Ga", 0.7495, 0.2504, 0.0865], ["Ga", 0.4987, 0.5022, 0.086], ["Ga", 0.7479, 0.7516, 0.0866], ["As", 0.1246, 0.3868, 0.0396], ["As", 0.3693, 0.1272, 0.0457], ["As", 0.1259, 0.8771, 0.0455], ["As", 0.3792, 0.635, 0.0415], ["As", 0.6207, 0.3725, 0.0424], ["As", 0.8784, 0.1303, 0.0405], ["As", 0.6194, 0.8766, 0.0436], ["As", 0.8741, 0.6317, 0.0393], ["Ga", 0.9787, 0.2836, 0.9963], ["Ga", 0.2647, 0.987, 0.0032], ["Ga", 0.0257, 0.7453, 0.9987], ["Ga", 0.2364, 0.538, 0.9973], ["Ga", 0.4995, 0.2282, 0.9995], ["Ga", 0.7224, 0.0232, 0.0033], ["Ga", 0.4826, 0.7771, 0.9946], ["Ga", 0.7596, 0.4867, 0.9991], ["O", 0.7279, 0.8783, 0.8772], ["O", 0.2434, 0.361, 0.5849], ["O", 0.317, 0.6836, 0.7958], ["O", 0.9177, 0.1007, 0.7771], ["Al", 0.8631, 0.2492, 0.7719], ["O", 0.9136, 0.3642, 0.6775], ["La", 0.6752, 0.2434, 0.5591], ["O", 0.8565, 0.3721, 0.9727], ["O", 0.5461, 0.7353, 0.9448], ["O", 0.8098, 0.1463, 0.9082], ["Al", 0.8311, 0.9663, 0.7834], ["O", 0.1575, 0.314, 0.6722], ["O", 0.3179, 0.71, 0.8849], ["O", 0.9761, 0.4589, 0.4761], ["Al", 0.3535, 0.7936, 0.6926], ["La", 0.2601, 0.525, 0.6813], ["La", 0.5144, 0.0213, 0.7453], ["O", 0.3108, 0.4831, 0.9516], ["La", 0.0238, 0.0261, 0.9278], ["O", 0.445, 0.4904, 0.5499], ["O", 0.9796, 0.817, 0.9499], ["O", 0.8373, 0.9514, 0.7281], ["Al", 0.8168, 0.2414, 0.6822], ["O", 0.3986, 0.1301, 0.7897], ["O", 0.6423, 0.382, 0.8723], ["Al", 0.7685, 0.7222, 0.6268], ["O", 0.9313, 0.9265, 0.5529], ["Al", 0.6875, 0.4015, 0.82], ["O", 0.8858, 0.6546, 0.8919], ["O", 0.1446, 0.6046, 0.4625], ["O", 0.0645, 0.6488, 0.8281], ["O", 0.983, 0.6589, 0.7371], ["Al", 0.9806, 0.0448, 0.7278], ["O", 0.3831, 0.3937, 0.4597], ["O", 0.7057, 0.7398, 0.4873], ["O", 0.2134, 0.7231, 0.6956], ["O", 0.2066, 0.2309, 0.4934], ["La", 0.8873, 0.4484, 0.6125], ["O", 0.091, 0.9271, 0.6334], ["O", 0.9289, 0.863, 0.8034], ["O", 0.3642, 0.966, 0.5562], ["Al", 0.61, 0.9331, 0.8456], ["La", 0.3452, 0.1726, 0.5554], ["O", 0.626, 0.5055, 0.7007], ["O", 0.3127, 0.132, 0.8773], ["La", 0.2517, 0.3001, 0.9255], ["O", 0.8076, 0.7141, 0.575], ["O", 0.4469, 0.6724, 0.6988], ["O", 0.6808, 0.97, 0.7982], ["O", 0.2171, 0.1346, 0.6135], ["Al", 0.3502, 0.4761, 0.5908], ["La", 0.2987, 0.2634, 0.7477], ["Al", 0.4016, 0.7283, 0.839], ["O", 0.5518, 0.3667, 0.7942], ["O", 0.8457, 0.6152, 0.655], ["O", 0.6905, 0.7413, 0.7132], ["O", 0.5723, 0.505, 0.4819], ["La", 0.2323, 0.8402, 0.5886], ["La", 0.1728, 0.0931, 0.8271], ["O", 0.0456, 0.2378, 0.9473], ["O", 0.735, 0.2507, 0.6371], ["O", 0.4104, 0.4415, 0.6396], ["O", 0.0091, 0.263, 0.5927], ["La", 0.015, 0.7519, 0.672], ["La", 0.1268, 0.7673, 0.7725], ["Al", 0.5943, 0.6501, 0.6826], ["Al", 0.0347, 0.2768, 0.7046], ["Al", 0.7376, 0.8801, 0.6953], ["O", 0.1517, 0.9163, 0.8814], ["O", 0.0562, 0.5061, 0.5505], ["O", 0.5144, 0.6212, 0.8409], ["Al", 0.0361, 0.5822, 0.5029], ["O", 0.5069, 0.9543, 0.4838], ["O", 0.1163, 0.1505, 0.73], ["O", 0.5041, 0.2664, 0.5218], ["O", 0.3218, 0.4631, 0.747], ["O", 0.5866, 0.056, 0.8805], ["Al", 0.4703, 0.4079, 0.5056], ["O", 0.7533, 0.2479, 0.731], ["O", 0.371, 0.8852, 0.9776], ["O", 0.4691, 0.2875, 0.9469], ["O", 0.4692, 0.8707, 0.8396], ["O", 0.8133, 0.3079, 0.8182], ["O", 0.6792, 0.524, 0.9511], ["Al", 0.9393, 0.7727, 0.5539], ["La", 0.0247, 0.3007, 0.518], ["La", 0.9422, 0.3169, 0.8855], ["O", 0.213, 0.05, 0.9545], ["O", 0.2082, 0.2861, 0.8096], ["O", 0.6181, 0.9707, 0.6819], ["La", 0.7225, 0.9374, 0.5109], ["O", 0.3634, 0.4007, 0.871], ["La", 0.3472, 0.9379, 0.9067], ["O", 0.8637, 0.8977, 0.4536], ["O", 0.6237, 0.1342, 0.9801], ["O", 0.0785, 0.5416, 0.6409], ["O", 0.1259, 0.6379, 0.9738], ["La", 0.1001, 0.6958, 0.9011], ["O", 0.2717, 0.6124, 0.5958], ["O", 0.9393, 0.1404, 0.6841], ["O", 0.9663, 0.7123, 0.5068], ["O", 0.0746, 0.9223, 0.7212], ["O", 0.6644, 0.1, 0.4611], ["O", 0.3586, 0.8719, 0.6441], ["O", 0.3527, 0.9134, 0.7266], ["La", 0.2158, 0.4809, 0.8279], ["La", 0.8557, 0.6879, 0.8263], ["La", 0.76, 0.7388, 0.9383], ["O", 0.1083, 0.4296, 0.8853], ["La", 0.4725, 0.2359, 0.848], ["O", 0.8347, 0.2379, 0.4991], ["Al", 0.1208, 0.5838, 0.5918], ["O", 0.7319, 0.4391, 0.5683], ["O", 0.7348, 0.5328, 0.7934], ["O", 0.5505, 0.8207, 0.5507], ["La", 0.6777, 0.3003, 0.9357], ["La", 0.4764, 0.548, 0.9109], ["O", 0.7601, 0.9484, 0.9542], ["O", 0.8207, 0.8596, 0.6476], ["La", 0.5033, 0.5552, 0.7703], ["O", 0.0555, 0.7254, 0.5874], ["Al", 0.7211, 0.0194, 0.9076], ["Al", 0.4323, 0.8705, 0.5187], ["La", 0.2248, 0.0313, 0.6782], ["La", 0.8316, 0.5192, 0.7254], ["La", 0.9168, 0.0345, 0.6093], ["Al", 0.1518, 0.2749, 0.618], ["O", 0.0399, 0.1531, 0.8696], ["O", 0.7189, 0.0382, 0.5757], ["O", 0.5066, 0.1695, 0.6038], ["O", 0.4239, 0.1649, 0.6997], ["O", 0.3176, 0.7795, 0.4999], ["La", 0.5376, 0.2958, 0.6626], ["O", 0.977, 0.3389, 0.7513], ["La", 0.5493, 0.9555, 0.6129], ["La", 0.6325, 0.6209, 0.541], ["O", 0.6173, 0.7029, 0.6315]]}, "structure_after_r2scan": {"lattice_angstrom": [[11.336, 0.0, 0.0], [0.0, 11.336, 0.0], [0.0, 0.0, 32.386]], "sites_fractional": [["Ga", 0.9646, 0.9606, 0.4234], ["Ga", 0.2629, 0.2636, 0.443], ["Ga", 0.03, 0.5025, 0.423], ["Ga", 0.2411, 0.7144, 0.4506], ["Ga", 0.524, 0.0105, 0.4311], ["Ga", 0.7429, 0.2144, 0.4476], ["Ga", 0.4901, 0.4795, 0.4304], ["Ga", 0.8211, 0.7288, 0.4566], ["As", 0.1428, 0.3614, 0.3889], ["As", 0.3743, 0.1271, 0.3971], ["As", 0.1367, 0.8615, 0.399], ["As", 0.3768, 0.631, 0.3964], ["As", 0.636, 0.3589, 0.3969], ["As", 0.8746, 0.1294, 0.3935], ["As", 0.6386, 0.862, 0.3954], ["As", 0.8785, 0.6244, 0.3939], ["Ga", 0.0006, 0.2488, 0.3487], ["Ga", 0.2512, 0.0, 0.3522], ["Ga", 0.0028, 0.7519, 0.3503], ["Ga", 0.2577, 0.5053, 0.3495], ["Ga", 0.5006, 0.248, 0.351], ["Ga", 0.743, 0.9945, 0.3505], ["Ga", 0.5058, 0.7583, 0.3511], ["Ga", 0.7465, 0.4957, 0.3514], ["As", 0.125, 0.125, 0.3063], ["As", 0.375, 0.375, 0.3063], ["As", 0.125, 0.625, 0.3063], ["As", 0.375, 0.875, 0.3063], ["As", 0.625, 0.125, 0.3063], ["As", 0.875, 0.375, 0.3063], ["As", 0.625, 0.625, 0.3063], ["As", 0.875, 0.875, 0.3063], ["Ga", 0.0, 0.0, 0.2625], ["Ga", 0.25, 0.25, 0.2625], ["Ga", 0.0, 0.5, 0.2625], ["Ga", 0.25, 0.75, 0.2625], ["Ga", 0.5, 0.0, 0.2625], ["Ga", 0.75, 0.25, 0.2625], ["Ga", 0.5, 0.5, 0.2625], ["Ga", 0.75, 0.75, 0.2625], ["As", 0.125, 0.375, 0.2188], ["As", 0.375, 0.125, 0.2188], ["As", 0.125, 0.875, 0.2188], ["As", 0.375, 0.625, 0.2188], ["As", 0.625, 0.375, 0.2188], ["As", 0.875, 0.125, 0.2188], ["As", 0.625, 0.875, 0.2188], ["As", 0.875, 0.625, 0.2188], ["Ga", 0.0, 0.25, 0.175], ["Ga", 0.25, 0.0, 0.175], ["Ga", 0.0, 0.75, 0.175], ["Ga", 0.25, 0.5, 0.175], ["Ga", 0.5, 0.25, 0.175], ["Ga", 0.75, 0.0, 0.175], ["Ga", 0.5, 0.75, 0.175], ["Ga", 0.75, 0.5, 0.175], ["As", 0.125, 0.125, 0.1313], ["As", 0.375, 0.375, 0.1313], ["As", 0.125, 0.625, 0.1313], ["As", 0.375, 0.875, 0.1313], ["As", 0.625, 0.125, 0.1313], ["As", 0.875, 0.375, 0.1313], ["As", 0.625, 0.625, 0.1313], ["As", 0.875, 0.875, 0.1313], ["Ga", 0.9953, 0.0043, 0.0875], ["Ga", 0.2428, 0.2575, 0.087], ["Ga", 0.9983, 0.5005, 0.0863], ["Ga", 0.2517, 0.7496, 0.0881], ["Ga", 0.5005, 0.9997, 0.0879], ["Ga", 0.7487, 0.2508, 0.0861], ["Ga", 0.4981, 0.5014, 0.0868], ["Ga", 0.7471, 0.7529, 0.0869], ["As", 0.1208, 0.38, 0.0394], ["As", 0.3721, 0.1295, 0.0466], ["As", 0.121, 0.8749, 0.047], ["As", 0.3767, 0.6307, 0.0427], ["As", 0.6162, 0.372, 0.0434], ["As", 0.8773, 0.1282, 0.0402], ["As", 0.6207, 0.8743, 0.042], ["As", 0.8713, 0.6288, 0.0422], ["Ga", 0.9725, 0.2801, 0.9941], ["Ga", 0.2611, 0.9886, 0.0076], ["Ga", 0.0192, 0.7383, 0.0016], ["Ga", 0.232, 0.5322, 0.9994], ["Ga", 0.5002, 0.2297, 0.9988], ["Ga", 0.7227, 0.0239, 0.0012], ["Ga", 0.4776, 0.7706, 0.9956], ["Ga", 0.7533, 0.49, 0.0018], ["O", 0.7091, 0.8731, 0.8764], ["O", 0.211, 0.3472, 0.5835], ["O", 0.2964, 0.6762, 0.7936], ["O", 0.8736, 0.0853, 0.7732], ["Al", 0.821, 0.2332, 0.7679], ["O", 0.8721, 0.3466, 0.6732], ["La", 0.6426, 0.2339, 0.5595], ["O", 0.8484, 0.3732, 0.9776], ["O", 0.5246, 0.7366, 0.9427], ["O", 0.785, 0.1533, 0.9013], ["Al", 0.7949, 0.948, 0.781], ["O", 0.1147, 0.3045, 0.6684], ["O", 0.2943, 0.6633, 0.8818], ["O", 0.9661, 0.4408, 0.4716], ["Al", 0.3196, 0.7785, 0.6916], ["La", 0.2232, 0.5088, 0.6801], ["La", 0.4721, 0.0122, 0.745], ["O", 0.3035, 0.473, 0.954], ["La", 0.02, 0.008, 0.9337], ["O", 0.4145, 0.4775, 0.5495], ["O", 0.9648, 0.8039, 0.9532], ["O", 0.8018, 0.9281, 0.7258], ["Al", 0.7741, 0.225, 0.6788], ["O", 0.3586, 0.1187, 0.7938], ["O", 0.6212, 0.3864, 0.8728], ["Al", 0.7353, 0.702, 0.6264], ["O", 0.8867, 0.9006, 0.5495], ["Al", 0.6627, 0.3967, 0.8199], ["O", 0.8708, 0.653, 0.8914], ["O", 0.1275, 0.5989, 0.4621], ["O", 0.0502, 0.6381, 0.8271], ["O", 0.9526, 0.6423, 0.7366], ["Al", 0.9417, 0.0282, 0.725], ["O", 0.3644, 0.3869, 0.4577], ["O", 0.6954, 0.7313, 0.4916], ["O", 0.1792, 0.7077, 0.6953], ["O", 0.1861, 0.2182, 0.4906], ["La", 0.8566, 0.4418, 0.6093], ["O", 0.0553, 0.9047, 0.6298], ["O", 0.8981, 0.8493, 0.8007], ["O", 0.3378, 0.9554, 0.5547], ["Al", 0.5849, 0.9178, 0.8463], ["La", 0.3141, 0.1609, 0.5539], ["O", 0.5868, 0.4864, 0.6995], ["O", 0.3032, 0.1208, 0.8825], ["La", 0.2399, 0.2915, 0.9287], ["O", 0.7908, 0.6773, 0.5768], ["O", 0.4095, 0.6541, 0.6957], ["O", 0.6441, 0.9523, 0.7968], ["O", 0.1773, 0.119, 0.6108], ["Al", 0.3195, 0.4607, 0.5902], ["La", 0.2392, 0.2479, 0.7537], ["Al", 0.3781, 0.7105, 0.8385], ["O", 0.527, 0.3563, 0.7956], ["O", 0.8118, 0.5996, 0.6567], ["O", 0.6487, 0.7236, 0.7091], ["O", 0.5508, 0.4941, 0.4833], ["La", 0.2075, 0.8252, 0.5863], ["La", 0.1763, 0.0566, 0.8337], ["O", 0.0296, 0.2274, 0.9443], ["O", 0.6868, 0.236, 0.6357], ["O", 0.3754, 0.4259, 0.6394], ["O", 0.9738, 0.2509, 0.5894], ["La", 0.9783, 0.7389, 0.6723], ["La", 0.1049, 0.7522, 0.7693], ["Al", 0.5558, 0.6288, 0.6789], ["Al", 0.992, 0.2605, 0.6996], ["Al", 0.6965, 0.864, 0.6934], ["O", 0.1576, 0.8945, 0.8893], ["O", 0.0287, 0.4884, 0.5483], ["O", 0.4923, 0.6056, 0.8376], ["Al", 0.019, 0.5619, 0.5003], ["O", 0.4794, 0.9451, 0.4803], ["O", 0.074, 0.1361, 0.7248], ["O", 0.4729, 0.2553, 0.5212], ["O", 0.2839, 0.4431, 0.7469], ["O", 0.5638, 0.042, 0.881], ["Al", 0.4443, 0.3978, 0.5049], ["O", 0.7106, 0.2333, 0.7277], ["O", 0.3663, 0.8839, 0.9835], ["O", 0.469, 0.2883, 0.9465], ["O", 0.4425, 0.8537, 0.8447], ["O", 0.7825, 0.2959, 0.8151], ["O", 0.6753, 0.5323, 0.9541], ["Al", 0.9048, 0.7492, 0.5496], ["La", 0.0003, 0.2827, 0.5153], ["La", 0.9512, 0.2781, 0.8702], ["O", 0.2088, 0.0517, 0.959], ["O", 0.1445, 0.2662, 0.8177], ["O", 0.5771, 0.9574, 0.6824], ["La", 0.6923, 0.9329, 0.5073], ["O", 0.3454, 0.3818, 0.8726], ["La", 0.3486, 0.9284, 0.9129], ["O", 0.8635, 0.8892, 0.4574], ["O", 0.6247, 0.1371, 0.9799], ["O", 0.0424, 0.5421, 0.6375], ["O", 0.123, 0.6346, 0.9771], ["La", 0.0827, 0.6761, 0.9032], ["O", 0.2434, 0.5971, 0.5959], ["O", 0.8949, 0.1218, 0.6807], ["O", 0.9245, 0.6812, 0.5009], ["O", 0.0399, 0.9085, 0.7186], ["O", 0.6417, 0.0948, 0.459], ["O", 0.3259, 0.8591, 0.6439], ["O", 0.315, 0.8957, 0.7272], ["La", 0.2007, 0.4756, 0.832], ["La", 0.8426, 0.6711, 0.824], ["La", 0.7475, 0.7385, 0.9368], ["O", 0.0897, 0.4291, 0.8871], ["La", 0.462, 0.2251, 0.8507], ["O", 0.8078, 0.2272, 0.5], ["Al", 0.0935, 0.5718, 0.5883], ["O", 0.6955, 0.4296, 0.5686], ["O", 0.7107, 0.5234, 0.7918], ["O", 0.5251, 0.8148, 0.5491], ["La", 0.6825, 0.3068, 0.9351], ["La", 0.4624, 0.5348, 0.9098], ["O", 0.7615, 0.9554, 0.9509], ["O", 0.777, 0.8444, 0.6449], ["La", 0.4732, 0.5391, 0.7677], ["O", 0.0386, 0.7107, 0.5737], ["Al", 0.7084, 0.0187, 0.9042], ["Al", 0.4079, 0.864, 0.5167], ["La", 0.1902, 0.0174, 0.676], ["La", 0.7978, 0.502, 0.7234], ["La", 0.885, 0.0149, 0.6057], ["Al", 0.1152, 0.2606, 0.6151], ["O", 0.0187, 0.0975, 0.8705], ["O", 0.688, 0.0294, 0.5739], ["O", 0.4678, 0.1531, 0.6039], ["O", 0.3724, 0.1548, 0.7035], ["O", 0.2939, 0.769, 0.5002], ["La", 0.4972, 0.281, 0.6649], ["O", 0.9359, 0.3211, 0.7467], ["La", 0.5188, 0.9479, 0.6111], ["La", 0.6014, 0.6105, 0.5426], ["O", 0.5848, 0.6733, 0.6271]]}, "definitions": "The barrier for holes is the channel's valence edge less the insulator's, and that for electrons is the insulator's conduction edge less the channel's. By our own rule, the glass's valence edge passes over one filled level for every 20 anions, which in oxides usually puts it 0.2 to 0.7 eV under the highest, and with nitrogen can put it further. Its conduction edge passes over up to as many empty levels that are spread over fewer than ten atoms.", "run_times": ["r²SCAN and HSE06 on the channel's crystal in our DFT code (8 atoms): 46 s on 16 vCPUs (Intel Xeon).", "melt, quench and vibrations of the glass with PET-MAD, 6 runs (100 atoms): 806 to 864 s each on 4 vCPUs (Intel Xeon).", "r²SCAN relaxation of the glass in our DFT code, 6 runs (100 atoms): 93 to 363 s each on 16 vCPUs (AMD EPYC, Intel Xeon).", "levels of the glass in our DFT code, once with HSE06 and twice with dielectric-dependent PBE0, 6 runs (100 atoms): 216 to 385 s each on 16 vCPUs (AMD EPYC).", "melt and quench of the insulator on the channel with PET-MAD, 10 runs (225 atoms): 512 to 1,559 s each on 16 vCPUs (AMD EPYC, Intel Xeon).", "r²SCAN relaxation of the stack in our DFT code, 10 runs (225 atoms): 307 to 963 s each on 16 vCPUs (AMD EPYC, Intel Xeon)."]}